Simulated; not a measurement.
{"formula": "CaZrO3", "space_group": "Pnma", "property": "relaxed structure and ground state", "method": {"name": "LDA", "program": "dft", "in_general": "The crystal is relaxed with density functional theory in a plane-wave PAW code, using LDA, the local density approximation, with spin. DFT starts from a learned potential's guess (PET-MAD or PET-OMat) where that lies near the starting structure, and from the starting structure too where the guess goes far. A few collinear magnetic orders are tried wherever a moment survives, and the relaxation keeps the starting symmetry unless such an order lowers it. All this is at 0 K, for perfectly ordered crystals, without zero-point energy, spin–orbit coupling, a Hubbard U or long-range dispersion forces.", "caveats": ["Its PAW files were made for PBE, and in tests two programs' LDA formation energies typically differed by 0.01 eV per atom, and by 0.02 in oxides."]}, "values": {"volume_Å3_per_atom": 12.35, "density_g_per_cm3": 4.82, "formation_energy_eV_per_atom": -3.668, "band_gap_eV": 4.05, "least_direct_gap_eV": 4.05, "magnetic_order": "none"}, "structure": {"cell": {"a": 5.698, "b": 7.894, "c": 5.493}, "sites": [["Ca", "4c", 0.0542, 0.25, 0.4848], ["Zr", "4a", 0, 0, 0], ["O", "4c", 0.4558, 0.25, 0.6123], ["O", "8d", 0.1994, 0.56, 0.6965]], "relaxed_in": "LDA", "starting_structure": "a measured one from the Crystallography Open Database", "before_relaxation": {"space_group": "Pnma", "cell": {"a": 5.759, "b": 8.007, "c": 5.583}, "sites": [["Ca", "4c", 0.0495, 0.25, 0.4878], ["Zr", "4a", 0, 0, 0], ["O", "4c", 0.4599, 0.25, 0.6044], ["O", "8d", 0.2, 0.5554, 0.6976]]}}, "measured": ["Measured at an unlisted temperature: a = 5.759 Å, b = 8.007 Å and c = 5.583 Å (Levin et al., Journal of Solid State Chemistry 175, 170, 2003; COD 1532747). The relaxed volume is 4.0% smaller. In the measured cell, the relaxed fractional coordinates put every atom within 0.05 Å of its measured place."], "notes_on_the_results": {"notes": ["Relaxed CaZrO₃: space group Pnma, 20 atoms in the primitive cell, 12.35 Å³ per atom, 4.82 g/cm³", "Neighbours: Ca has 8 O at 2.28 to 2.83 Å [1 more O at 3.33 Å]. Zr has 6 O (2 at 2.07 and 4 at 2.08 Å) [ZrO₆ octahedron]. O1 has 2 Zr at 2.08 Å and 2 Ca at 2.28 and 2.39 Å. O2 has 2 Zr at 2.07 and 2.08 Å (145° apart) and 3 Ca (1 at 2.31, 1 at 2.59 and 1 at 2.83 Å). The shortest Ca–Zr distance is 3.22 Å, Ca–Ca 3.84 Å and Zr–Zr 3.95 Å.", "Formation energy: −3.668 eV per atom, from fcc Ca (space group Fm-3m), ω-Zr (space group P6/mmm; LDA puts this form 15 meV per atom lower than hcp Zr) and O₂ molecules.", "Magnetism: no moments survive from a start with parallel spins.", "Band gap (LDA): 4.05 eV, direct, at Γ."]}, "run_times": {"this_calculation": ["LDA single point, 2 runs (20 atoms): 8 s (36 k-points, spin-polarised) and 20 s (150 k-points) on 4 vCPUs (AMD EPYC).", "LDA relaxation (20 atoms, 36 k-points, 5 steps): 13 s on 4 vCPUs (AMD EPYC).", "LDA single point with band energies, 2 runs (20 atoms, 36 k-points): 6 s (bands at 9 k-points) and 38 s (bands at 70 k-points) on 4 vCPUs (AMD EPYC).", "Together these used 5.7 vCPU-minutes."]}}